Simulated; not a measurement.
{"fragment": "Ir(acac)3", "formula": "IrC15H21O6", "covered_by": "NH*, 10 in the cell, or 5.5 a nm²", "abbreviations": {"acac": "acetylacetonate, C5H7O2"}, "face": "Ir(211)", "about": "Part of a network of reactions for the thermal atomic layer deposition of Ir on itself. The slab was cut from the crystal at rev-vdW-DF2's lattice (a = 3.859 Å), and is 8.5 Å thick, with its lowest 50% of atoms held. It has (111) terraces three atoms wide, between (100) steps. In rev-vdW-DF2's tests of this slab with Cl, CO and an adatom, a finer k-mesh than the energies' moved an energy of adsorption by up to 0.008 eV (0.4%), a wider cell (where the site was the same) by 0.009 eV (0.5%), and more held layers by 0.02 eV (1.2%), where the percentages are of those energies' mean size.", "method": "Plane-wave PAW DFT in our DFT code. rev-vdW-DF2 made the structures and vibrations, from starts that learned potentials proposed, and r²SCAN+rVV10, optB88-vdW and RPBE are single points on those structures. optB88-vdW is close kin to rev-vdW-DF2, so their agreement shows little. RPBE has no dispersion, so it binds large fragments too weakly, to the slab and to each other. A star marks what is adsorbed. Energies are electronic, with no zero-point energy unless they say so. PET-MAD ran with D3 dispersion. The slab is Ir120, with its lowest 60 atoms held, in a cell of 1.82 nm² by 30 Å, with a dipole correction. Its k-mesh is 2×2 shifted for structures and 2×2 shifted for energies, which are extrapolated from a Gaussian smearing of 0.2 eV. Each energy had a search for lower electronic states. rev-vdW-DF2's also tested for a magnet, and the other methods have spin only where it found one. In a bond or a structure the slab's atoms are marked (s) and the layer's (l), and z is from the slab's highest atom under the layer alone. Atoms count as bonded within 1.22 times the sum of their covalent radii plus 0.1 Å, and hollows of different stacking aren't told apart. Wavenumbers are with the slab held still, so by the reduced mass the stretch of a bond to one of its atoms is too low, by up to about half where that atom is much the lighter. The layer is held still too, so the stretch of a heavy atom's bond to one of its light atoms can be several times too low. The layer's copies are spectators, and whatever the equation names is added to them. Every structure has that same count, which stay whole on the slab but are arranged anew, and its energy is taken against the layer alone, as its own search arranged it, which needn't be the lowest way. What is added can squeeze the spectators into the rest of a small cell, which can cost more than on a wide face at this coverage. Only a metal atom that is added, bare or in a complex, may bond to spectators, and not if one of its ligands is their like. Any other bond to one counts as another species, and so as another step. Whether such a layer would form, or last at a process's temperature, isn't tested here.", "the_layer_alone_in_rev-vdW-DF2": {"copies_by_their_bonds": {"N to 3 Ir": 6, "N to 2 Ir": 4}}, "known_errors": ["Against 9 binding energies of H, O and small molecules on Ru, Rh and Ir, derived from measurements, the mean absolute error was 0.33 eV (29% of the mean size) in rev-vdW-DF2, 0.49 (43%) in r²SCAN+rVV10, 0.33 (29%) in optB88-vdW and 0.29 (25%) in RPBE. In rev-vdW-DF2, all of them were too strong. RPBE's error is mostly that of NH₃ and two alkanes, which it binds too weakly or not at all. In rev-vdW-DF2, 7 differences between them of over 0.2 eV (0.61 on average) were 25% off, and 100% had the right sign. So rev-vdW-DF2 missed our pass mark (0.2 eV and 25%, with differences under 50% off and 85% right in sign). Trends between faces are barely tested. No measured case had a halogen, a precursor or a large ligand, or was on Mo or a compound.", "In all 26 whole reactions that were checked against tabulated enthalpies (of metal halides, carbonyls and RuO₄), all four methods put the way from the gaseous precursor to the film too far uphill, by a mean 1.6 to 1.9 eV a molecule (47% to 57% of the mean size). Their spread doesn't show this error, and how it's shared among the steps is unknown.", "That check is of clean faces. Among spectators only two values were checked, water's binding among O on Ru and CO's barrier to burning among O on Rh (with 0.44 of a layer, against the measured 0.5), and the mean absolute error was 0.18 eV (20% of the mean size) in rev-vdW-DF2, 0.33 (37%) in r²SCAN+rVV10, 0.18 (21%) in optB88-vdW and 0.27 (30%) in RPBE. These are too few for a pass.", "A lower arrangement may exist. A fragment that is no step's reactant has seldom had such a start.", "Of 161 random states and tops on covered faces, a search twice as long from another seed found one lower by over 0.1 eV for 29 (18%), by 1.12 eV at most, and only a higher one for 25. It found one for 1 of the 2 that had none.", "In 14 random cases with no spin in the narrower cells, VASP's r²SCAN+rVV10 gave the saddles' heights over their two ends within 0.008 eV of this program's on average (1.0% of their mean size), and 0.04 eV at worst."], "search": "The learned potential PET-MAD relaxed 56 starts, and then 32 changes to the lowest. The starts brought the free molecule down onto the layer or into a hole in it, or took its poses from the clean face, so a lower form may lie behind a barrier. Some were set aside, as two spectators came within bonding distance (7 starts). Another learned potential relaxed the lowest again. DFT relaxed 4 of the proposed structures.", "reaction": "Ir(acac)3(g) → Ir(acac)3*", "its_energy_eV": {"covered": {"rev-vdW-DF2": -1.3, "r²SCAN+rVV10": -2.04, "optB88-vdW": -1.42, "RPBE": 2.13, "range": "4.17 eV, 242% of their mean size (0.74 eV without RPBE)", "signs": "differ, but only by RPBE's"}, "clean": {"rev-vdW-DF2": -3.22, "r²SCAN+rVV10": -3.99, "optB88-vdW": -3.32, "RPBE": -0.34}}, "rise_from_the_clean_face_eV": {"rev-vdW-DF2": 1.93, "r²SCAN+rVV10": 1.95, "optB88-vdW": 1.9, "RPBE": 2.47, "range": "0.57 eV, 28% of their mean size (0.05 eV without RPBE)", "signs": "agree"}, "in_rev-vdW-DF2": {"bonded": "C to 1 Ir (×3); O to 1 Ir", "bonded_on_the_clean_face": "C to 1 Ir (×3); O to 1 Ir", "bonds_to_the_slab_Å": {"C8–Ir(s)": [2.29], "C20–Ir(s)": [2.14], "O21–Ir(s)": [2.11], "C22–Ir(s)": [2.2]}, "own_bonds_Å": {"C2–C6": 1.5, "Ir1–O7": 2.01, "C6–O7": 1.28, "C6–C8": 1.44, "C8–C10": 1.44, "C10–C11": 1.5, "Ir1–O15": 2.02, "C10–O15": 1.28, "C16–C20": 1.5, "Ir1–O21": 2.04, "C20–O21": 1.42, "C20–C22": 1.45, "C22–C24": 1.44, "C24–C25": 1.5, "Ir1–O29": 2.02, "C24–O29": 1.28, "C30–C34": 1.51, "Ir1–O35": 2.02, "C34–O35": 1.29, "C34–C36": 1.4, "C36–C38": 1.41, "C38–C39": 1.51, "Ir1–O43": 2.02, "C38–O43": 1.28}, "bader_charge_e": -0.22, "bader_charges_e": {"Ir1": 1.56, "C2": 0.01, "C6": 0.76, "O7": -1.07, "C8": -0.12, "C10": 0.73, "C11": 0.01, "O15": -1.06, "C16": 0.03, "C20": 0.4, "O21": -0.98, "C22": -0.12, "C24": 0.77, "C25": 0.01, "O29": -1.05, "C30": 0.02, "C34": 0.73, "O35": -1.06, "C36": -0.06, "C38": 0.74, "C39": 0.03, "O43": -1.06}, "work_function_eV": {"the_layer_alone": 3.87, "with_it": 3.2}, "wavenumbers_cm-1": "10i 33 38 48 57 66 68 77 79 90 92 114 129 143 153 171 187 190 199 202 208 212 223 234 241 248 255 264 269 275 298 306 310 333 343 376 418 420 438 455 466 494 500 521 537 591 599 627 641 643 651 685 688 691 745 771 804 811 891 904 917 924 944 972 976 996 999 1003 1004 1008 1011 1014 1018 1018 1025 1086 1166 1192 1195 1229 1234 1262 1333 1336 1339 1345 1349 1351 1382 1390 1395 1396 1405 1407 1409 1411 1418 1422 1422 1426 1436 1443 1453 1457 1465 1489 1517 1528 2905 2910 2923 2925 2952 2957 2972 2986 2991 2993 3006 3006 3011 3011 3017 3027 3029 3040 3052 3053 3109", "to_the_nearest_spectators_Å": ["H17–H(l) 2.30", "H12–H(l) 2.49", "H28–H(l) 2.51"], "structure_Å": "Ir1 0.00 0.00 3.48; C2 -1.96 -3.53 2.28; H3 -1.67 -4.44 1.74; H4 -2.21 -3.79 3.33; H5 -2.87 -3.12 1.81; C6 -0.87 -2.51 2.33; O7 -1.24 -1.31 2.58; C8 0.50 -2.95 2.23; H9 0.62 -4.03 2.19; C10 1.66 -2.28 2.77; C11 3.00 -2.96 2.73; H12 2.99 -3.81 2.03; H13 3.77 -2.25 2.40; H14 3.26 -3.30 3.74; O15 1.65 -1.16 3.40; C16 2.09 2.92 2.07; H17 2.06 4.01 1.91; H18 2.84 2.51 1.38; H19 2.37 2.70 3.11; C20 0.75 2.31 1.78; O21 0.79 0.89 1.83; C22 -0.48 2.96 2.19; H23 -0.41 4.04 2.38; C24 -1.61 2.36 2.84; C25 -2.91 3.10 2.88; H26 -3.45 2.88 3.81; H27 -3.54 2.74 2.03; H28 -2.76 4.17 2.74; O29 -1.61 1.22 3.42; C30 1.97 2.43 6.39; H31 1.95 2.44 7.49; H32 3.01 2.29 6.05; H33 1.64 3.41 6.02; C34 1.10 1.35 5.81; O35 1.10 1.33 4.52; C36 0.40 0.48 6.66; H37 0.53 0.65 7.73; C38 -0.44 -0.58 6.30; C39 -1.10 -1.41 7.37; H40 -2.19 -1.37 7.25; H41 -0.80 -2.47 7.25; H42 -0.83 -1.08 8.38; O43 -0.73 -0.95 5.10; Ir(s) 0.71 -2.52 -0.01; Ir(s) -0.28 2.90 -0.01; Ir(s) 0.23 0.22 -0.09; H(l) 2.12 6.18 1.15; H(l) 2.53 -6.26 2.12; H(l) -4.50 4.91 1.10"}, "run_times": ["a search for a fragment's layers with the learned potential PET-MAD (200 atoms): 4,865 s on 16 vCPUs (AMD EPYC).", "anneals by molecular dynamics, and relaxations with a learned potential, and not DFT (140 atoms): 32 s on one shared H100.", "relaxations with a learned potential, and not DFT, 2 runs (140 to 183 atoms): 1 to 3 s each on one shared H100.", "rev-vdW-DF2 relaxation of a slab in our DFT code, 9 runs (140 to 183 atoms): 401 to 5,407 s each on 16 vCPUs (AMD EPYC, Intel Xeon).", "rev-vdW-DF2 single point on a slab in our DFT code, with a search for lower electronic states, 4 runs (140 to 183 atoms): 190 to 1,459 s each on 16 vCPUs (AMD EPYC, Intel Xeon).", "a search for a fragment's poses with the learned potential PET-MAD (163 atoms): 3,095 s on 16 vCPUs (AMD EPYC).", "a search for a fragment's poses among spectators with the learned potential PET-MAD (183 atoms): 1,762 s on 16 vCPUs (Intel Xeon).", "r²SCAN+rVV10 single point on a slab in our DFT code, with a search for lower electronic states, 2 runs (140 to 183 atoms): 368 to 394 s each on 16 vCPUs (AMD EPYC).", "optB88-vdW single point on a slab in our DFT code, with a search for lower electronic states, 2 runs (140 to 183 atoms): 127 to 133 s each on 16 vCPUs (AMD EPYC).", "RPBE single point on a slab in our DFT code, with a search for lower electronic states, 2 runs (140 to 183 atoms): 72 to 97 s each on 16 vCPUs (AMD EPYC).", "rev-vdW-DF2 force constants of an adsorbate by finite differences in our DFT code, 8 runs (183 atoms): 1,585 to 5,891 s each on 16 vCPUs (AMD EPYC, Intel Xeon)."]}